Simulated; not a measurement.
{"formula": "Sn21O6(OH)14Cl16", "space_group": "R32", "property": "Bader charges", "method": {"name": "r²SCAN, with Bader's analysis of the density", "program": "our DFT code", "known_error": "In our tests on over 100 crystals, our DFT code's and VASP's mean charges of an element differed by 0.01 e in the median, and by about 0.3 e at most, in perchlorates, where our DFT code's match a calculation with all the electrons."}, "notes": ["Sites are numbered by element in the order of the structure's list, and are given only where an element's atoms differ by 0.05 e or more.", "A Bader charge is not an oxidation state: in a salt it's usually smaller, and in an alloy it also counts how the atoms share the space.", "Our own script averages the atoms' charges, and gives any maximum of the density on a bond between two like atoms of a non-metal or metalloid to those atoms.", "The values leave out spin–orbit coupling.", "The remaining notes are on the crystal's structure and ground state.", "The gap in r²SCAN is typically 20 to 30% too narrow, by our tests."], "structure": {"cell": {"a": 10.11, "c": 43.993}, "sites": [["Sn", "6c", 0, 0, 0.0677], ["Sn", "6c", 0, 0, 0.3031], ["Sn", "6c", 0, 0, 0.4091], ["Sn", "9d", 0.2712, 0, 0], ["Sn", "18f", 0.0012, 0.7396, 0.7617], ["Sn", "18f", 0.0345, 0.2193, 0.1298], ["O", "6c", 0, 0, 0.1531], ["O", "18f", -0.0093, 0.1589, 0.6659], ["O", "18f", 0.0058, 0.8302, 0.5609], ["O", "18f", 0.0179, 0.851, 0.8967], ["H", "6c", 0, 0, 0.1751], ["H", "18f", 0.0165, 0.8607, 0.4601], ["H", "18f", 0.0983, 0.2026, 0.3472], ["Cl", "3b", 0, 0, 0.5], ["Cl", "9e", 0.632, 0, 0.5], ["Cl", "18f", 0.0016, 0.6706, 0.6266], ["Cl", "18f", 0.0058, 0.3426, 0.6011]], "relaxed_in": "r²SCAN", "starting_structure": "a calculated one from the Materials Project"}, "values": {"mean_charges_e": {"Sn": 1.4, "O": -1.3, "H": 0.6, "Cl": -0.73}, "charges_of_unlike_sites_e": {"Sn1": 1.4, "Sn2": 1.44, "Sn3": 1.46, "Sn4": 1.42, "Sn5": 1.34, "Sn6": 1.4, "O1": -1.28, "O2": -1.28, "O3": -1.29, "O4": -1.33, "Cl1": -0.77, "Cl2": -0.77, "Cl3": -0.7, "Cl4": -0.75}, "mean_basin_volumes_Å3": {"Sn": 25.2, "O": 14.1, "H": 2.5, "Cl": 28.3}}, "ground_state": {"method": "r²SCAN", "program": "our DFT code", "energy_above_hull_meV_per_atom": 0, "magnetic_order": "none"}, "run_times": {"this_property": ["Our DFT code, r²SCAN single point with Bader charges (71 atoms, 32 k-points): 60 s on 16 vCPUs (AMD EPYC)."]}}